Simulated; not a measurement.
{"formula": "TlHgRhF6", "space_group": "P312", "property": "band gap", "method": {"name": "HSE06, without phonons or spin–orbit coupling, but for the values that name the coupling", "program": "dft", "known_error": "In our tests on 13 compounds of Ru, Rh or Os without moments, to which it gave under 2.3 eV, HSE06's gap was always wider than the measured one, by 0.35 eV on average."}, "notes": ["If this gap lies between the filled and the empty d levels of Rh, excitations within that shell can absorb light far below it.", "HSE06's band edges were sought on its k-mesh, at points where the ground state's bands lie at or near their edges, and where its own levels pointed to a narrower gap. So a place that symmetry doesn't fix is usually taken from those bands, and is only rough.", "The change that spin–orbit coupling makes to the gap is from HSE06 made self-consistent with it.", "In our tests on five halides of Tl or Pb, HSE06's gap with the coupling was 0.4 to 1.0 eV narrower than the measured one.", "Coordinates of k are in the reciprocal axes of the conventional cell."], "values": {"band_gap_eV": 3.4, "gap_type": "indirect", "valence_top_at": "near k = (0.33, 0.33, 0.22)", "conduction_bottom_at": "A", "least_direct_gap_eV": 3.81, "least_direct_gap_at": "M", "band_gap_with_spin_orbit_eV": 3.32, "least_direct_gap_with_spin_orbit_eV": 3.66}, "structure": {"cell": {"a": 5.845, "c": 5.591}, "sites": [["Tl", "1a", 0, 0, 0], ["Hg", "1d", "1/3", "2/3", 0.5], ["Rh", "1f", "2/3", "1/3", 0.5], ["F", "6l", 0.3884, 0.0447, 0.6932]], "relaxed_in": "r²SCAN", "starting_structure": "a calculated one from the Alexandria database"}, "ground_state": {"method": "r²SCAN", "program": "dft", "energy_above_hull_meV_per_atom": 18, "band_gap_eV": 2.01, "band_gap_with_spin_orbit_eV": 1.84, "magnetic_order": "none"}, "run_times": {"this_property": ["HSE06 single point with band energies, 2 runs (9 atoms): 25 s (3×3×3 k-mesh, bands at 5 k-points) and 43 s (4×4×4 k-mesh, bands at 3 k-points) on 16 vCPUs (Intel Xeon).", "HSE06+SOC single point with band energies (9 atoms, 3×3×3 k-mesh, bands at 5 k-points): 72 s on 16 vCPUs (AMD EPYC).", "Together these used 37 vCPU-minutes."]}}